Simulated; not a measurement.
{"title": "NH₃(g) + CH₃* → NH₂* + CH₄(g), at a surface Ga atom on otherwise H-covered GaN(0001), strained by −1.5% in its plane", "sort": "exchange with a surface group", "process": "epitaxy on GaN from the vapour, or its doping, pretreatment or contamination", "equation": "NH₃(g) + CH₃* → NH₂* + CH₄(g)", "surface": "H-covered GaN(0001), strained by −1.5% in its plane: the face that ends in Ga. Three top atoms in four bear H, except at the reacting site. The site is two neighbouring top atoms (Ga and Ga), of which the first bears CH₃ and the second H. The step takes place at the first of those two atoms. In the equation, * marks a group on the surface.", "molecules": ["ammonia"], "series": [{"series": "exchange with a surface group, as the strain changes (reaction: NH₃(g) + CH₃* → NH₂* + CH₄(g); crystal: GaN; face: (0001); cover of the other sites: H; other atom's group: H; at a surface Ga atom, with one top atom in four uncovered)", "what_changes": "the strain", "here": "strained by −1.5% in its plane"}], "method": {"slab": "The slab has 8 atomic layers, and was built, before its strain, at the bulk's r²SCAN+rVV10 lattice constants. Its lowest two layers are held, as is the underside's ending of H on three dangling bonds in four and BF₃ on the fourth. The top's reconstruction and cover were chosen, and weren't tested against others. For this record DFT relaxed all but the 45 held atoms of the slab's 129 (Ga₄₈B₃CH₂₀N₄₈F₉), in a periodic cell of 10.84 by 10.84 Å at 120° (1.02 nm²) that is 27.5 Å high.", "dft": "Plane-wave PAW DFT in our DFT code, with a cutoff of 570 eV (around which the plane waves fade out), a 2×2 mesh of k-points shifted from Γ by 0.5 and 0.5 of a step, Gaussian smearing of 0.02 eV and a dipole correction. Each gas is one molecule in a box, at the same cutoff. Structures were converged on r²SCAN+rVV10's own forces, to 0.03 eV/Å unless a doubt says otherwise, by our optimiser, in which a learned potential only chooses the next point. Each energy is then a single point with a search for lower electronic states, magnetic ones included. The values in HSE06-D3(BJ), rev-vdW-DF2, RPBE and ωB97M-V are such single points on r²SCAN+rVV10's structures, and not those methods' own minima or saddles. RPBE has no dispersion term, so can put a state that dispersion binds, as it does a large adsorbed molecule, far too high.", "search": "Paths were searched with the potential PET-MAD (PET-MAD-S 1.6, learned from r²SCAN without spin), with D3(BJ) added. From 1 choice of reacting atoms it relaxed 95 poses with the bonds half made, tried to climb from 1 of them to saddles, and drove the bonds from 10 other starts, and found 11 paths, repeats included. One of the lowest paths was then tried in DFT. Each saddle has a negative curvature in DFT, and was followed down on both sides. A lower path, or another reaction altogether, may exist. Any barrier between the gas and the path's start wasn't searched for in DFT.", "zero_point_terms": "They are harmonic, from the vibrations of 12 atoms at and around the reacting bonds, with all the others held. Each is for r²SCAN+rVV10's own states, and needn't suit a method whose value is between others.", "warnings": "The optimiser's points go through the program's interface for dynamics, which can warn of a trajectory's energy whenever the search jumps to an unrelated structure. A real change of electronic state at a given structure shows against its single point, and is then listed as a doubt."}, "known_errors": ["This sort of step hasn't been checked against measurements. Where 17 of our saddles' energies from the gas were set against experiments, mostly for small molecules on silicon and metals, r²SCAN+rVV10 was off by 0.38 eV on average (70% of their mean size), and too low in 16. On the same structures the error was 0.30 eV (55%) in rev-vdW-DF2, 0.28 eV (51%) in RPBE.", "In 94 random steps of this kind, a second search with two to four times the tries found a path more than 0.1 eV lower, or one with no barrier, in 6, where barriers averaged 1.0 eV. Six slower ones hadn't ended, and neither search can find a mechanism that wasn't among its routes.", "On our structures, mostly of non-metals, VASP's single points repeated 133 of r²SCAN+rVV10's barriers to 0.008 eV on average (1% of their mean size), and 159 reaction energies to 0.012 eV (1%). A finer k-mesh moved such values by under 0.01 eV on average (under 1%), and by 0.17 eV at most.", "Energies are electronic ones, extrapolated to no smearing, with no zero-point, thermal or entropy terms and no spin–orbit coupling. They hold for this slab and coverage, and the slab's size wasn't varied for this case."], "doubts": ["Some of these results are doubtful; see the notes after them."], "reacting_bonds": {"site_and_mechanism": "the molecule's H atom bonds to the surface group's C atom, and the rest of the molecule stays on the surface", "bonds_to_form": ["H131–C126"], "bonds_to_break": ["N130–H131", "Ga6–C126"], "pairs_that_the_search_drew_together": ["N130–Ga6"]}, "outcome": "One saddle was found on the path.", "values": [{"quantity": "barrier", "definition": "The energy of the saddle less that of the path's start.", "eV": {"r²SCAN+rVV10": 1.5, "HSE06-D3(BJ)": 1.58, "rev-vdW-DF2": 1.45, "RPBE": 1.49, "ωB97M-V": 1.68}, "agreement": "The slab's 4 methods with dispersion span 0.23 eV, or 15% of r²SCAN+rVV10's value.", "zero_point_term_to_add_eV": {"r²SCAN+rVV10": -0.17}}, {"quantity": "saddle's energy from the gas", "definition": "The energy of the saddle less that of the reactants apart. It's negative where the saddle lies below the gas's level.", "eV": {"r²SCAN+rVV10": -0.47, "HSE06-D3(BJ)": -0.38, "rev-vdW-DF2": -0.29, "RPBE": 0.35, "ωB97M-V": -0.3}, "agreement": "The slab's 4 methods with dispersion agree on the sign, and span 0.18 eV, or 38% of r²SCAN+rVV10's value. RPBE, without dispersion, has the opposite sign to r²SCAN+rVV10.", "zero_point_term_to_add_eV": {"r²SCAN+rVV10": -0.02}}, {"quantity": "reverse barrier", "definition": "The energy of the saddle less that of the path's end.", "eV": {"r²SCAN+rVV10": 0.21, "HSE06-D3(BJ)": 0.23, "rev-vdW-DF2": 0.23, "RPBE": 0.36, "ωB97M-V": 0.36}, "agreement": "The slab's 4 methods with dispersion span 0.15 eV, or 71% of r²SCAN+rVV10's value.", "zero_point_term_to_add_eV": {"r²SCAN+rVV10": -0.06}}, {"quantity": "adsorption energy", "definition": "The energy of the path's start less that of the reactants apart. It's negative where the gas binds, before it reacts. Only places near the reacting sites were searched.", "eV": {"r²SCAN+rVV10": -1.98, "HSE06-D3(BJ)": -1.96, "rev-vdW-DF2": -1.74, "RPBE": -1.13, "ωB97M-V": -1.99}, "agreement": "The slab's 4 methods with dispersion agree on the sign, and span 0.25 eV, or 13% of r²SCAN+rVV10's value. RPBE, without dispersion, has the same sign as r²SCAN+rVV10.", "zero_point_term_to_add_eV": {"r²SCAN+rVV10": 0.15}}, {"quantity": "reaction energy", "definition": "The energy of the products apart less that of the reactants apart. It's negative where the step releases energy. The surface after was relaxed from this path's end, and may not be in its lowest form.", "eV": {"r²SCAN+rVV10": -0.82, "HSE06-D3(BJ)": -0.75, "rev-vdW-DF2": -0.77, "RPBE": -0.67, "ωB97M-V": -0.76}, "agreement": "The slab's 4 methods with dispersion agree on the sign, and span 0.07 eV, or 9% of r²SCAN+rVV10's value. RPBE, without dispersion, has the same sign as r²SCAN+rVV10.", "zero_point_term_to_add_eV": {"r²SCAN+rVV10": 0.04}}, {"quantity": "reaction energy before anything leaves", "definition": "The energy of the path's end less that of the reactants apart.", "eV": {"r²SCAN+rVV10": -0.68, "HSE06-D3(BJ)": -0.61, "rev-vdW-DF2": -0.52, "RPBE": -0.01, "ωB97M-V": -0.66}, "agreement": "The slab's 4 methods with dispersion agree on the sign, and span 0.16 eV, or 24% of r²SCAN+rVV10's value.", "zero_point_term_to_add_eV": {"r²SCAN+rVV10": 0.04}}, {"quantity": "desorption energy of what leaves", "definition": "The energy of the products apart less that of the path's end. It includes the surface's relaxation afterwards, and no barrier to it was searched for.", "eV": {"r²SCAN+rVV10": -0.14, "HSE06-D3(BJ)": -0.13, "rev-vdW-DF2": -0.25, "RPBE": -0.66, "ωB97M-V": -0.1}, "agreement": "The slab's 4 methods with dispersion agree on the sign, and span 0.15 eV, or 107% of r²SCAN+rVV10's value. RPBE, without dispersion, has the same sign as r²SCAN+rVV10.", "zero_point_term_to_add_eV": {"r²SCAN+rVV10": 0.0}}], "rate_constants": {"about": "log₁₀ of rates in s⁻¹ over one saddle at one site, by harmonic transition-state theory. Each takes its method's energies, and r²SCAN+rVV10's quantum vibrations of the atoms that the zero-point terms cover, with those under 50 cm⁻¹ raised to that. The spread is that of the methods with dispersion. It isn't the whole error, since tunnelling, other paths, anharmonic motion and the other atoms' entropy are left out. None is given where a barrier is too low for the theory, or from a molecule that the method binds by under 3kT. They haven't been checked against measurements, and aren't rates of growth or etching.", "tables": [{"of": "From the gas over the saddle. It's for a free site and an ideal gas at 1 Torr, and holds while adsorbed molecules mostly desorb again. None is given where they would mostly fill the site.", "rates": [{"celsius": 700, "log10_per_second": {"r²SCAN+rVV10": 4.2, "HSE06-D3(BJ)": 3.8, "rev-vdW-DF2": 3.3, "RPBE": 0.0, "ωB97M-V": 3.4}, "spread_in_decades": 0.9}, {"celsius": 900, "log10_per_second": {"r²SCAN+rVV10": 3.9, "HSE06-D3(BJ)": 3.5, "rev-vdW-DF2": 3.1, "RPBE": 0.3, "ωB97M-V": 3.2}, "spread_in_decades": 0.8}, {"celsius": 1100, "log10_per_second": {"r²SCAN+rVV10": 3.7, "HSE06-D3(BJ)": 3.3, "rev-vdW-DF2": 3.0, "RPBE": 0.6, "ωB97M-V": 3.0}, "spread_in_decades": 0.7}]}, {"of": "From the path's start over the saddle. The molecule can desorb instead, so this doesn't rank gases by how readily they react.", "rates": [{"celsius": 700, "log10_per_second": {"r²SCAN+rVV10": 5.9, "HSE06-D3(BJ)": 5.5, "rev-vdW-DF2": 6.2, "RPBE": 6.0, "ωB97M-V": 5.0}, "spread_in_decades": 1.2}, {"celsius": 900, "log10_per_second": {"r²SCAN+rVV10": 7.2, "HSE06-D3(BJ)": 6.8, "rev-vdW-DF2": 7.4, "RPBE": 7.2, "ωB97M-V": 6.4}, "spread_in_decades": 1.0}, {"celsius": 1100, "log10_per_second": {"r²SCAN+rVV10": 8.0, "HSE06-D3(BJ)": 7.8, "rev-vdW-DF2": 8.2, "RPBE": 8.1, "ωB97M-V": 7.4}, "spread_in_decades": 0.8}]}]}, "states": {"about": "All of these are r²SCAN+rVV10's, unless a key names another method. An atom's number is its place in the cell, and a bonded neighbour is any atom within about 1.3 times the sum of the covalent radii, which at a saddle can be a mere contact. Energies count from the surface before the step, with any arriving gas far away. An imaginary wavenumber is from DFT's curvature along a direction that the optimiser's model gave, so its size is a lower limit. Stiff vibrations are the harmonic ones above 1300 cm⁻¹, of the atoms around the reacting bonds alone. A slab's gap and edges are those of the whole thin slab at its k-points, surface states and underside included, so they aren't the material's own. Those points omit Γ, so they can overstate even the slab's gap, and serve only to compare states. Where a molecule has no bound empty level, its LUMO is a state of its box. The dipole is the whole cell's, and is positive where its positive end is on top.", "in_order": [{"state": "the surface before the step", "is": "a minimum", "lengths_Å": {"Ga6–C126": 1.96}, "stiff_vibrations_per_cm": [1445, 1450, 3038, 3104, 3136], "bonded_neighbours_Å": {"Ga6": "N17 1.96, N20 1.97, N16 1.97, C126 1.96", "C126": "H129 1.09, H128 1.09, H127 1.09, Ga6 1.96"}, "bader_charges_e": {"Ga6": 1.54, "C126": -0.42}, "gap_eV": {"r²SCAN+rVV10": 3.19, "HSE06-D3(BJ)": 4.11}, "band_edges_from_the_vacuum_eV": {"r²SCAN+rVV10": {"highest_filled": -6.85, "lowest_empty": -3.66}, "HSE06-D3(BJ)": {"highest_filled": -7.39, "lowest_empty": -3.28}}, "dipole_e_Å": 0.78}, {"state": "the arriving gas", "is": "a molecule of NH₃", "lengths_Å": {"N130–H131": 1.01}, "stiff_vibrations_per_cm": [1670, 1670, 3475, 3593, 3595], "bonded_neighbours_Å": {"N130": "H133 1.01, H131 1.01, H132 1.01", "H131": "N130 1.01"}, "bader_charges_e": {"N130": -1.05, "H131": 0.35}, "homo_lumo_gap_eV": {"r²SCAN+rVV10": 6.24, "HSE06-D3(BJ)": 6.76}}, {"state": "the path's start", "is": "a minimum", "energy_eV": -1.98, "lengths_Å": {"H131–C126": 2.45, "N130–H131": 1.02, "Ga6–C126": 1.98, "N130–Ga6": 3.7}, "bonded_neighbours_Å": {"Ga6": "N17 1.95, N16 1.96, N20 1.97, C126 1.98", "C126": "H129 1.09, H128 1.09, H127 1.09, Ga6 1.98", "N130": "H131 1.02, H132 1.02, H133 1.02, Ga1 2.04", "H131": "N130 1.02"}, "bader_charges_e": {"Ga6": 1.55, "C126": -0.43, "N130": -1.18, "H131": 0.44, "sum over the atoms from the gas": 0.13}, "gap_eV": {"r²SCAN+rVV10": 3.25, "HSE06-D3(BJ)": 4.17}, "dipole_e_Å": 1.24, "other_bonds_since_the_reactants": "Ga1–N130 formed"}, {"state": "the saddle", "is": "a saddle", "energy_eV": -0.47, "lengths_Å": {"H131–C126": 1.26, "N130–H131": 1.56, "Ga6–C126": 2.25, "N130–Ga6": 3.29}, "angles_deg": {"N130–H131–C126": 160, "Ga6–C126–H131": 70}, "imaginary_wavenumber_per_cm": 788, "bonded_neighbours_Å": {"Ga6": "N16 1.89, N17 1.90, N20 1.93, C126 2.25", "C126": "H129 1.09, H128 1.09, H127 1.10, H131 1.26, Ga6 2.25", "N130": "H132 1.01, H133 1.02, Ga1 1.91", "H131": "C126 1.26"}, "bader_charges_e": {"Ga6": 1.65, "C126": -0.42, "N130": -1.26, "H131": 0.33}, "gap_eV": {"r²SCAN+rVV10": 3.22, "HSE06-D3(BJ)": 4.14}, "dipole_e_Å": 1.12, "other_bonds_since_the_reactants": "Ga1–N130 formed"}, {"state": "the path's end", "is": "a minimum", "energy_eV": -0.68, "lengths_Å": {"H131–C126": 1.11, "N130–H131": 2.28, "Ga6–C126": 2.73, "N130–Ga6": 3.58}, "bonded_neighbours_Å": {"Ga6": "N16 1.86, N17 1.87, N20 1.89", "C126": "H129 1.09, H128 1.09, H127 1.09, H131 1.11", "N130": "H132 1.01, H133 1.01, Ga1 1.86", "H131": "C126 1.11"}, "bader_charges_e": {"Ga6": 1.64, "C126": -0.07, "N130": -1.29, "H131": 0.03}, "gap_eV": {"r²SCAN+rVV10": 2.83, "HSE06-D3(BJ)": 3.85}, "dipole_e_Å": 0.99, "other_bonds_since_the_reactants": "Ga1–N130 formed"}, {"state": "the surface after the step", "is": "a minimum", "lengths_Å": {"N130–Ga6": 2.07}, "stiff_vibrations_per_cm": [1541, 3438, 3527], "bonded_neighbours_Å": {"Ga6": "N16 1.91, N17 1.91, N20 1.96, N130 2.07", "N130": "H132 1.02, H133 1.02, Ga6 2.07, Ga1 2.09"}, "bader_charges_e": {"Ga6": 1.67, "N130": -1.3}, "gap_eV": {"r²SCAN+rVV10": 3.21, "HSE06-D3(BJ)": 4.11}, "band_edges_from_the_vacuum_eV": {"r²SCAN+rVV10": {"highest_filled": -6.43, "lowest_empty": -3.22}, "HSE06-D3(BJ)": {"highest_filled": -6.95, "lowest_empty": -2.84}}, "dipole_e_Å": 1.03, "other_bonds_since_the_reactants": "Ga1–N130 formed"}, {"state": "the leaving gas", "is": "a molecule of CH₄", "lengths_Å": {"H131–C126": 1.09}, "bonded_neighbours_Å": {"C126": "H131 1.09, H129 1.09, H127 1.09, H128 1.09", "H131": "C126 1.09"}, "bader_charges_e": {"C126": 0.02, "H131": -0.01}, "homo_lumo_gap_eV": {"r²SCAN+rVV10": 9.73, "HSE06-D3(BJ)": 10.18}}]}, "structures": {"about": "Positions in Å of the reacting groups and the atoms that hold them, with the vacuum along +z. The slab is periodic in its plane, so two bonded atoms may be printed a cell apart. The minima and saddles are r²SCAN+rVV10's.", "the path's start": "Ga1 3.61 0.00 16.36; Ga6 3.60 3.13 16.59; N16 4.52 1.58 15.82; N17 1.81 3.13 15.82; N20 4.54 4.67 15.80; C126 3.61 3.26 18.56; H127 3.57 4.31 18.86; H128 2.73 2.78 19.00; H129 4.52 2.84 18.99; N130 3.61 -0.10 18.40; H131 3.63 0.82 18.82; H132 2.77 -0.59 18.71; H133 4.42 -0.63 18.71", "the saddle": "Ga1 3.61 -0.01 16.46; Ga6 3.61 3.08 16.41; N16 4.54 1.56 15.78; N17 1.80 3.13 15.82; N20 4.53 4.67 15.83; C126 3.57 3.17 18.66; H127 3.49 4.19 18.27; H128 2.70 3.07 19.30; H129 4.50 3.16 19.23; N130 3.58 0.41 18.32; H131 3.57 1.97 18.27; H132 2.77 0.04 18.82; H133 4.41 0.11 18.82", "the path's end": "Ga1 3.60 -0.02 16.53; Ga6 3.61 3.10 16.24; N16 4.54 1.55 15.80; N17 1.78 3.13 15.82; N20 4.54 4.69 15.82; C126 3.57 3.47 18.95; H127 3.45 4.38 18.36; H128 2.73 3.41 19.63; H129 4.52 3.53 19.47; N130 3.55 0.23 18.38; H131 3.57 2.51 18.40; H132 2.78 -0.25 18.83; H133 4.39 -0.05 18.86"}, "notes_on_the_results": {"doubts": ["The products apart lie below the path's end, so the surface or the molecule has rearranged, and the desorption energy is no plain binding energy."]}, "run_times": ["relaxations with the learned potential PET-MAD and D3(BJ) (129 atoms): 28 s on 8 vCPUs (Intel Xeon).", "search for the step's paths with the learned potential PET-MAD and D3(BJ) (133 atoms): 967 s on 16 vCPUs (AMD EPYC).", "r²SCAN+rVV10 relaxation in our DFT code, with the learned potential PET-MAD choosing the steps, 3 runs (128 to 133 atoms): 116 to 214 s each on 16 vCPUs (AMD EPYC, Intel Xeon).", "r²SCAN+rVV10 single point in our DFT code, with a search for lower electronic states, 6 runs (128 to 133 atoms): 135 to 451 s each on 16 vCPUs (AMD EPYC, AMD EPYC 9755, AMD EPYC 9R45, Intel Xeon, Intel Xeon 6975P-C).", "r²SCAN+rVV10 relaxation of a molecule in our DFT code, with the learned potential PET-MAD choosing the steps, 2 runs (4 to 5 atoms): 22 to 33 s each on 8 vCPUs (AMD EPYC).", "r²SCAN+rVV10 single point of a molecule in our DFT code, with a search for lower electronic states, 2 runs (4 to 5 atoms): 16 to 29 s each on 8 vCPUs (AMD EPYC).", "r²SCAN+rVV10 search for saddles and their ends in our DFT code, with the learned potential PET-MAD choosing the steps (133 atoms): 503 s on 16 vCPUs (AMD EPYC).", "rev-vdW-DF2 single point of a molecule in our DFT code, with a search for lower electronic states, 2 runs (4 to 5 atoms): 11 to 23 s each on 8 vCPUs (AMD EPYC).", "RPBE single point of a molecule in our DFT code, with a search for lower electronic states, 2 runs (4 to 5 atoms): 7 to 15 s each on 8 vCPUs (AMD EPYC).", "HSE06-D3(BJ) single point of a molecule in our DFT code, with a search for lower electronic states, 2 runs (4 to 5 atoms): 12 to 31 s each on 8 vCPUs (AMD EPYC).", "ωB97M-V single point of a molecule in our DFT code, with a search for lower electronic states, 2 runs (4 to 5 atoms): 30 to 62 s each on 8 vCPUs (AMD EPYC).", "rev-vdW-DF2 single point in our DFT code, with a search for lower electronic states (129 atoms): 295 s on 16 vCPUs (Intel Xeon).", "RPBE single point in our DFT code, with a search for lower electronic states (129 atoms): 179 s on 16 vCPUs (Intel Xeon Platinum 8488C).", "HSE06-D3(BJ) single point in our DFT code, with a search for lower electronic states (129 atoms): 1,345 s on 16 vCPUs (Intel Xeon).", "ωB97M-V single point in our DFT code, with a search for lower electronic states (129 atoms): 5,705 s on 16 vCPUs (Intel Xeon).", "rev-vdW-DF2 single points on 4 structures in our DFT code, with a search for lower electronic states (133 atoms): 1,330 s on 16 vCPUs (Intel Xeon Platinum 8259CL).", "RPBE single points on 4 structures in our DFT code, with a search for lower electronic states (133 atoms): 537 s on 16 vCPUs (AMD EPYC).", "HSE06-D3(BJ) single points on 4 structures in our DFT code, with a search for lower electronic states (133 atoms): 106 s on one H100.", "ωB97M-V single points on 4 structures in our DFT code, with a search for lower electronic states (133 atoms): 28,448 s on 16 vCPUs (Intel Xeon).", "r²SCAN+rVV10 force constants by finite differences in our DFT code, 5 runs (128 to 133 atoms): 987 to 2,798 s each on 16 vCPUs (AMD EPYC, Intel Xeon).", "r²SCAN+rVV10 force constants by finite differences in our DFT code, 2 runs (4 to 5 atoms): 49 to 102 s each on 8 vCPUs (AMD EPYC)."]}